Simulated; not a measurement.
{"formula": "AcIr3Ge2", "space_group": "P6/mmm", "property": "optical response and colour of a metal", "method": {"name": "r²SCAN", "program": "dft", "known_error": "In our tests on 21 metals, its reflectance near 633 nm missed the measured one by 4 percentage points in the median, but by 19 to 28 in copper, TiN and AuAl₂, and in an earlier test by 38 in VN."}, "notes": ["The spectrum is that of independent particles, without local fields or spin–orbit coupling. The free electrons' damping isn't calculated, but taken as 0.1 eV. The transitions between bands are smeared by 0.1 eV, and their lifetimes, which would smooth peaks and dips, are left out.", "A reflectance is a flat surface's at normal incidence, and the colour is that of its mirror reflection in daylight. They and ε are means over polarisations. The film is free-standing and has that mean ε, and the sunlight is AM1.5G. The sphere is far smaller than the wavelength, and a value for a range is a mean over photon energy. The dip is the lowest clear local minimum from 390 to 750 nm, and its place is only rough.", "The lowest plasmon is taken as the first energy at which ε₁ rises through zero with an ε₂ under 2, or under 5 if that zero is sharp. The strongest peak of energy loss can lie far higher. Over 8 eV ε₁ often grazes zero, so the plasmon can be many eV wide, and another zero could have counted. Its energy hasn't been tested against measurement."], "values": {"unscreened_plasma_energy_of_free_electrons_eV": 4.84, "least_unscreened_plasma_energy_over_polarisations_eV": 2.94, "polarisation_of_plasmon_and_onset": "along c", "lowest_plasmon_eV": 13.99, "interband_onset_eV": null, "reflectance_percent": {"450 nm": 42, "550 nm": 60, "633 nm": 63, "650 nm": 64}, "permittivity_at_633_nm": {"ε1": -2.0, "ε2": 15}, "dip_in_reflectance": {"wavelength_nm": 420, "reflectance_percent": 37}, "interband_ε2": {"0.5 eV": 34, "0.75 eV": 33, "1 eV": 25, "1.25 eV": 20, "1.5 eV": 25, "2 eV": 15, "3 eV": 9.4, "5 eV": 7.6}, "plasmonic_quality_−ε1/ε2_at_633_nm": 0.13, "colour_CIELAB": {"L*": 81, "a*": -3, "b*": 16, "C*": 16}, "sunlight_absorbed_by_an_opaque_piece_percent": 40, "daylight_through_a_10_nm_film_percent": 29, "width_of_hyperbolic_range_eV": 0.3, "absorption_of_a_small_sphere_in_water_um2_per_um3": {"400 to 700 nm": 20, "700 to 1350 nm": 2.8}, "mean_interband_ε2_from_800_to_2500_nm": 27}, "structure": {"cell": {"a": 5.763, "c": 3.797}, "sites": [["Ac", "1a", 0, 0, 0], ["Ir", "3g", 0.5, 0, 0.5], ["Ge", "2c", "1/3", "2/3", 0]], "relaxed_in": "r²SCAN", "starting_structure": "a calculated one from the Alexandria database"}, "ground_state": {"method": "r²SCAN", "program": "dft", "energy_above_hull_meV_per_atom": 0, "magnetic_order": "none"}, "notes_on_the_results": {"notes": ["The free electrons' plasma energy is 4.84 eV (2.9 across c and 7.3 along c). The plasmon is given for light polarised along c, where the crystal conducts best. That polarisation's ε₁ first rises through zero at 2.82 eV, but with an ε₂ of 5.1 that is too damped to count as a plasmon. The lowest zero that is sharp, or has little loss, is the plasmon at 13.99 eV.", "Up to 8 eV, the mean ε₂ of the transitions between bands has a local peak of 11 at 6.5 eV. For light polarised along c, the ε₂ of the transitions between bands is already over 1 at 0.3 eV, the lowest energy that is looked at, so no onset is given. A clear window, in which it stays under 1 just above the plasmon, is looked for only where the plasmon lies under 5 eV.", "At 633 nm, by axis, ε is 4.7 + 21i across c and −15 + 4.6i along c. Depending on the polarisation, it reflects 51% across c and 87% along c, a contrast of 36 points.", "Between 0.5 and 5 eV, a small sphere of it in water absorbs with its most prominent peak at 2.64 eV, where its cross-section for each volume is 33 μm² per μm³ and ε is −2.6 + 4.6i for the polarisation that absorbs most. The sphere's plasmon needs ε₁ near −3.5 and a small ε₂.", "From 0.98 eV to 1.28 eV the crystal is hyperbolic: ε₁ is negative for one polarisation and positive for another, and in both larger in size than ε₂. The loss matters least at 1.12 eV, where ε is 22 + 19i across c and −74 + 27i along c. Its lower end is set by the positive ε₁, and just beyond it ε is 18 + 18i across c. Its upper end is set by the positive ε₁, and just beyond it ε is 25 + 26i across c."]}, "run_times": {"this_property": ["r²SCAN single point with independent-particle optics (6 atoms, 768 k-points, 60 empty bands, k·p interpolation between the k-points): 42 min on 4 vCPUs (Intel Xeon)."]}}